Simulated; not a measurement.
{"series": "On amorphous Al₂O₃ with 7.2 F per nm², Si(CH₃)₃L hands one L to one Al atom, and leaves with one of the surface's halogen atoms", "what_changes": "the ligand L", "about": "These values are gathered from the members' own records, and the series may have further members that aren't given here. A pair of members is compared in the methods that have both. The methods disagree on it if two put it in opposite orders, each by more than any stated margin, and it's otherwise too close to tell if one is within that margin. Signs are counted likewise. A percentage is null where the mean size is within the margin. Agreement between methods doesn't show that they're right.", "quantities": [{"quantity": "the barrier from the lowest earlier minimum on the surface to the saddle, in eV", "methods_and_checks": ["A model of a step in thermal atomic layer etching. Materials and reagents are varied systematically, so this pair needn't be a known or workable etch. A star marks what is bound to the surface. Each gas is the one written molecule, though some would condense or form dimers, as those of Al and Ga do strongly. Plane-wave PAW DFT on slabs in the DFT code, with no zero-point terms. A learned potential proposed the structures, r²SCAN+rVV10 converged them, and any other method is a single point on those. This sort missed our check against the temperatures at which chlorosilanes begin to exchange Cl for F on fluoride powders, which tests only an order. Over 14 cases, the path's highest point over the free reagent in r²SCAN+rVV10 put 16 of 22 like pairs (73%) in the measured order, where the mark was 75% and chance gives 50%. No other reagent or sort of surface was tested. Si(CH₃)₄, which doesn't react, lay above SiCl₄ on 5 of the 5 fluorides that have both values, where the mark was 5 of 6. No single step's measured barrier was found. RPBE has no dispersion term, so can put a state that dispersion binds, as it does a large adsorbed molecule, far too high. The methods' agreement is therefore also counted without it. A search with twice the effort and another seed led DFT to a highest saddle or a product over 0.1 eV lower in 8 of 28 repeated cases (by up to 1.19 eV), and to another sort of outcome in 3. On bare oxides alone, it found a lower one in 4 of 7. "], "members": [{"member": "CH₃", "note": "F* + Si(CH₃)₄ → CH₃* + SiF(CH₃)₃. Si goes to a bridging F that isn't bonded to that Al atom. No path was converged up to one of its minima, so a higher saddle may lie there. It's on the prepared surface, which can rebuild to a lower form. Its own record lists a doubt.", "r²SCAN+rVV10": 1.44, "HSE06-D3(BJ)": 1.44, "rev-vdW-DF2": 1.31, "RPBE": 1.32, "ωB97M-V": 1.44}, {"member": "Cl", "note": "F* + SiCl(CH₃)₃ → Cl* + SiF(CH₃)₃. Si goes to a terminal F of the same Al atom. It's on the prepared surface, which can rebuild to a lower form. Its own record lists a doubt. It counts from the gas bound at another site.", "r²SCAN+rVV10": 0.95, "HSE06-D3(BJ)": 1.03, "rev-vdW-DF2": 0.98, "RPBE": 1.1, "ωB97M-V": 0.99}, {"member": "NMe₂", "note": "F* + Si(CH₃)₃(NMe₂) → NMe₂* + SiF(CH₃)₃. NMe₂ is dimethylamide. Si goes to a terminal F of the same Al atom. The path starts after a move of one of the surface's F, whose barrier is unknown. In r²SCAN+rVV10 this path's own products lie 0.1 eV above the saddle. No path was converged up to one of its minima, so a higher saddle may lie there. It's on the prepared surface, which can rebuild to a lower form. Its own record lists a doubt. It counts from the gas bound at another site.", "r²SCAN+rVV10": 1.57, "HSE06-D3(BJ)": 1.62, "rev-vdW-DF2": 1.6, "RPBE": 1.52, "ωB97M-V": 1.65}], "agreement": {"margin": 0.03, "all methods but RPBE": {"on_each_member's_sign": {"agree": 3, "disagree": 0}, "on_each_pair's_order": {"agree": 3, "disagree": 0}}, "all methods": {"on_each_member's_sign": {"agree": 3, "disagree": 0}, "on_each_pair's_order": {"agree": 3, "disagree": 0}}, "HSE06-D3(BJ) against r²SCAN+rVV10": {"on_each_member's_sign": {"agree": 3, "disagree": 0}, "on_each_pair's_order": {"agree": 3, "disagree": 0}, "mean_difference": 0.0433, "mean_absolute_difference_as_percent_of_the_mean_size": 3.3, "mean_absolute_difference_in_changes_between_members_as_percent_of_their_mean_size": 12.9}, "rev-vdW-DF2 against r²SCAN+rVV10": {"on_each_member's_sign": {"agree": 3, "disagree": 0}, "on_each_pair's_order": {"agree": 3, "disagree": 0}, "mean_difference": -0.0233, "mean_absolute_difference_as_percent_of_the_mean_size": 4.8, "mean_absolute_difference_in_changes_between_members_as_percent_of_their_mean_size": 25.8}, "ωB97M-V against r²SCAN+rVV10": {"on_each_member's_sign": {"agree": 3, "disagree": 0}, "on_each_pair's_order": {"agree": 3, "disagree": 0}, "mean_difference": 0.04, "mean_absolute_difference_as_percent_of_the_mean_size": 3.0, "mean_absolute_difference_in_changes_between_members_as_percent_of_their_mean_size": 12.9}, "RPBE against r²SCAN+rVV10": {"on_each_member's_sign": {"agree": 3, "disagree": 0}, "on_each_pair's_order": {"agree": 3, "disagree": 0}, "mean_difference": -0.00667, "mean_absolute_difference_as_percent_of_the_mean_size": 8.1, "mean_absolute_difference_in_changes_between_members_as_percent_of_their_mean_size": 43.5}}}, {"quantity": "the largest rise on the whole way from the reactants to the products, any desorption included, in eV", "methods_and_checks": ["A model of a step in thermal atomic layer etching. Materials and reagents are varied systematically, so this pair needn't be a known or workable etch. A star marks what is bound to the surface. Each gas is the one written molecule, though some would condense or form dimers, as those of Al and Ga do strongly. Plane-wave PAW DFT on slabs in the DFT code, with no zero-point terms. A learned potential proposed the structures, r²SCAN+rVV10 converged them, and any other method is a single point on those. This sort missed our check against the temperatures at which chlorosilanes begin to exchange Cl for F on fluoride powders, which tests only an order. Over 14 cases, the path's highest point over the free reagent in r²SCAN+rVV10 put 16 of 22 like pairs (73%) in the measured order, where the mark was 75% and chance gives 50%. No other reagent or sort of surface was tested. Si(CH₃)₄, which doesn't react, lay above SiCl₄ on 5 of the 5 fluorides that have both values, where the mark was 5 of 6. No single step's measured barrier was found. RPBE has no dispersion term, so can put a state that dispersion binds, as it does a large adsorbed molecule, far too high. The methods' agreement is therefore also counted without it. A search with twice the effort and another seed led DFT to a highest saddle or a product over 0.1 eV lower in 8 of 28 repeated cases (by up to 1.19 eV), and to another sort of outcome in 3. On bare oxides alone, it found a lower one in 4 of 7. "], "members": [{"member": "CH₃", "note": "F* + Si(CH₃)₄ → CH₃* + SiF(CH₃)₃. Si goes to a bridging F that isn't bonded to that Al atom. No path was converged up to one of its minima, so a higher saddle may lie there. It's on the prepared surface, which can rebuild to a lower form. Its own record lists a doubt.", "r²SCAN+rVV10": 1.44, "HSE06-D3(BJ)": 1.44, "rev-vdW-DF2": 1.31, "RPBE": 1.77, "ωB97M-V": 1.44}, {"member": "Cl", "note": "F* + SiCl(CH₃)₃ → Cl* + SiF(CH₃)₃. Si goes to a terminal F of the same Al atom. It's on the prepared surface, which can rebuild to a lower form. In r²SCAN+rVV10 it is the leaving molecule's desorption (with any later settling of the surface), after the exchange, from the most strongly bound state that a separate search found, into which no path was calculated. Along the path alone it's 0.95 eV. Its own record lists a doubt.", "r²SCAN+rVV10": 1.22, "HSE06-D3(BJ)": 1.28, "rev-vdW-DF2": 1.11, "RPBE": 1.1, "ωB97M-V": 1.23}, {"member": "NMe₂", "note": "F* + Si(CH₃)₃(NMe₂) → NMe₂* + SiF(CH₃)₃. NMe₂ is dimethylamide. Si goes to a terminal F of the same Al atom. The path starts after a move of one of the surface's F, whose barrier is unknown. In r²SCAN+rVV10 this path's own products lie 0.1 eV above the saddle. No path was converged up to one of its minima, so a higher saddle may lie there. It's on the prepared surface, which can rebuild to a lower form. Its path ends far above the lowest product."}], "agreement": {"margin": 0.03, "all methods but RPBE": {"on_each_member's_sign": {"agree": 2, "disagree": 0}, "on_each_pair's_order": {"agree": 1, "disagree": 0}}, "all methods": {"on_each_member's_sign": {"agree": 2, "disagree": 0}, "on_each_pair's_order": {"agree": 1, "disagree": 0}}, "HSE06-D3(BJ) against r²SCAN+rVV10": {"on_each_member's_sign": {"agree": 2, "disagree": 0}, "on_each_pair's_order": {"agree": 1, "disagree": 0}, "mean_difference": 0.03, "mean_absolute_difference_as_percent_of_the_mean_size": 2.3, "mean_absolute_difference_in_changes_between_members_as_percent_of_their_mean_size": 27.3}, "rev-vdW-DF2 against r²SCAN+rVV10": {"on_each_member's_sign": {"agree": 2, "disagree": 0}, "on_each_pair's_order": {"agree": 1, "disagree": 0}, "mean_difference": -0.12, "mean_absolute_difference_as_percent_of_the_mean_size": 9.0, "mean_absolute_difference_in_changes_between_members_as_percent_of_their_mean_size": 9.1}, "ωB97M-V against r²SCAN+rVV10": {"on_each_member's_sign": {"agree": 2, "disagree": 0}, "on_each_pair's_order": {"agree": 1, "disagree": 0}, "mean_difference": 0.005, "mean_absolute_difference_as_percent_of_the_mean_size": 0.4, "mean_absolute_difference_in_changes_between_members_as_percent_of_their_mean_size": 4.5}, "RPBE against r²SCAN+rVV10": {"on_each_member's_sign": {"agree": 2, "disagree": 0}, "on_each_pair's_order": {"agree": 1, "disagree": 0}, "mean_difference": 0.105, "mean_absolute_difference_as_percent_of_the_mean_size": 16.9, "mean_absolute_difference_in_changes_between_members_as_percent_of_their_mean_size": 204.5}}}, {"quantity": "the saddle's energy from the gas, in eV", "methods_and_checks": ["A model of a step in thermal atomic layer etching. Materials and reagents are varied systematically, so this pair needn't be a known or workable etch. A star marks what is bound to the surface. Each gas is the one written molecule, though some would condense or form dimers, as those of Al and Ga do strongly. Plane-wave PAW DFT on slabs in the DFT code, with no zero-point terms. A learned potential proposed the structures, r²SCAN+rVV10 converged them, and any other method is a single point on those. This sort missed our check against the temperatures at which chlorosilanes begin to exchange Cl for F on fluoride powders, which tests only an order. Over 14 cases, the path's highest point over the free reagent in r²SCAN+rVV10 put 16 of 22 like pairs (73%) in the measured order, where the mark was 75% and chance gives 50%. No other reagent or sort of surface was tested. Si(CH₃)₄, which doesn't react, lay above SiCl₄ on 5 of the 5 fluorides that have both values, where the mark was 5 of 6. No single step's measured barrier was found. RPBE has no dispersion term, so can put a state that dispersion binds, as it does a large adsorbed molecule, far too high. The methods' agreement is therefore also counted without it. A search with twice the effort and another seed led DFT to a highest saddle or a product over 0.1 eV lower in 8 of 28 repeated cases (by up to 1.19 eV), and to another sort of outcome in 3. On bare oxides alone, it found a lower one in 4 of 7. "], "members": [{"member": "CH₃", "note": "F* + Si(CH₃)₄ → CH₃* + SiF(CH₃)₃. Si goes to a bridging F that isn't bonded to that Al atom. No path was converged up to one of its minima, so a higher saddle may lie there. It's on the prepared surface, which can rebuild to a lower form. Its own record lists a doubt.", "r²SCAN+rVV10": 0.92, "HSE06-D3(BJ)": 0.88, "rev-vdW-DF2": 0.9, "RPBE": 1.77, "ωB97M-V": 0.89}, {"member": "Cl", "note": "F* + SiCl(CH₃)₃ → Cl* + SiF(CH₃)₃. Si goes to a terminal F of the same Al atom. It's on the prepared surface, which can rebuild to a lower form. Its own record lists a doubt.", "r²SCAN+rVV10": 0.11, "HSE06-D3(BJ)": 0.1, "rev-vdW-DF2": 0.2, "RPBE": 0.93, "ωB97M-V": 0.12}, {"member": "NMe₂", "note": "F* + Si(CH₃)₃(NMe₂) → NMe₂* + SiF(CH₃)₃. NMe₂ is dimethylamide. Si goes to a terminal F of the same Al atom. The path starts after a move of one of the surface's F, whose barrier is unknown. In r²SCAN+rVV10 this path's own products lie 0.1 eV above the saddle. No path was converged up to one of its minima, so a higher saddle may lie there. It's on the prepared surface, which can rebuild to a lower form. Its own record lists a doubt.", "r²SCAN+rVV10": -0.22, "HSE06-D3(BJ)": -0.21, "rev-vdW-DF2": -0.09, "RPBE": 0.93, "ωB97M-V": -0.23}], "agreement": {"margin": 0.03, "all methods but RPBE": {"on_each_member's_sign": {"agree": 3, "disagree": 0}, "on_each_pair's_order": {"agree": 3, "disagree": 0}}, "all methods": {"on_each_member's_sign": {"agree": 2, "disagree": 1}, "on_each_pair's_order": {"agree": 2, "disagree": 0, "too_close_to_tell": 1}}, "HSE06-D3(BJ) against r²SCAN+rVV10": {"on_each_member's_sign": {"agree": 3, "disagree": 0}, "on_each_pair's_order": {"agree": 3, "disagree": 0}, "mean_difference": -0.0133, "mean_absolute_difference_as_percent_of_the_mean_size": 4.8, "mean_absolute_difference_in_changes_between_members_as_percent_of_their_mean_size": 4.4}, "rev-vdW-DF2 against r²SCAN+rVV10": {"on_each_member's_sign": {"agree": 3, "disagree": 0}, "on_each_pair's_order": {"agree": 3, "disagree": 0}, "mean_difference": 0.0667, "mean_absolute_difference_as_percent_of_the_mean_size": 19.2, "mean_absolute_difference_in_changes_between_members_as_percent_of_their_mean_size": 13.2}, "ωB97M-V against r²SCAN+rVV10": {"on_each_member's_sign": {"agree": 3, "disagree": 0}, "on_each_pair's_order": {"agree": 3, "disagree": 0}, "mean_difference": -0.01, "mean_absolute_difference_as_percent_of_the_mean_size": 4.0, "mean_absolute_difference_in_changes_between_members_as_percent_of_their_mean_size": 3.5}, "RPBE against r²SCAN+rVV10": {"on_each_member's_sign": {"agree": 2, "disagree": 1}, "on_each_pair's_order": {"agree": 2, "disagree": 0, "too_close_to_tell": 1}, "mean_difference": 0.94, "mean_absolute_difference_as_percent_of_the_mean_size": 225.6, "mean_absolute_difference_in_changes_between_members_as_percent_of_their_mean_size": 28.9}}}, {"quantity": "the adsorption energy, in eV", "methods_and_checks": ["A model of a step in thermal atomic layer etching. Materials and reagents are varied systematically, so this pair needn't be a known or workable etch. A star marks what is bound to the surface. Each gas is the one written molecule, though some would condense or form dimers, as those of Al and Ga do strongly. Plane-wave PAW DFT on slabs in the DFT code, with no zero-point terms. A learned potential proposed the structures, r²SCAN+rVV10 converged them, and any other method is a single point on those. This sort missed our check against the temperatures at which chlorosilanes begin to exchange Cl for F on fluoride powders, which tests only an order. Over 14 cases, the path's highest point over the free reagent in r²SCAN+rVV10 put 16 of 22 like pairs (73%) in the measured order, where the mark was 75% and chance gives 50%. No other reagent or sort of surface was tested. Si(CH₃)₄, which doesn't react, lay above SiCl₄ on 5 of the 5 fluorides that have both values, where the mark was 5 of 6. No single step's measured barrier was found. RPBE has no dispersion term, so can put a state that dispersion binds, as it does a large adsorbed molecule, far too high. The methods' agreement is therefore also counted without it. A search with twice the effort and another seed led DFT to a highest saddle or a product over 0.1 eV lower in 8 of 28 repeated cases (by up to 1.19 eV), and to another sort of outcome in 3. On bare oxides alone, it found a lower one in 4 of 7. "], "members": [{"member": "CH₃", "note": "F* + Si(CH₃)₄ → CH₃* + SiF(CH₃)₃. It's on the prepared surface, which can rebuild to a lower form. Its own record lists a doubt.", "r²SCAN+rVV10": -0.52, "HSE06-D3(BJ)": -0.56, "rev-vdW-DF2": -0.4, "RPBE": 0.45, "ωB97M-V": -0.55}, {"member": "Cl", "note": "F* + SiCl(CH₃)₃ → Cl* + SiF(CH₃)₃. It's on the prepared surface, which can rebuild to a lower form. Its own record lists a doubt.", "r²SCAN+rVV10": -0.84, "HSE06-D3(BJ)": -0.93, "rev-vdW-DF2": -0.78, "RPBE": -0.18, "ωB97M-V": -0.87}, {"member": "NMe₂", "note": "F* + Si(CH₃)₃(NMe₂) → NMe₂* + SiF(CH₃)₃. NMe₂ is dimethylamide. It's on the prepared surface, which can rebuild to a lower form. Its own record lists a doubt.", "r²SCAN+rVV10": -1.79, "HSE06-D3(BJ)": -1.83, "rev-vdW-DF2": -1.69, "RPBE": -0.59, "ωB97M-V": -1.87}], "agreement": {"margin": 0.03, "all methods but RPBE": {"on_each_member's_sign": {"agree": 3, "disagree": 0}, "on_each_pair's_order": {"agree": 3, "disagree": 0}}, "all methods": {"on_each_member's_sign": {"agree": 2, "disagree": 1}, "on_each_pair's_order": {"agree": 3, "disagree": 0}}, "HSE06-D3(BJ) against r²SCAN+rVV10": {"on_each_member's_sign": {"agree": 3, "disagree": 0}, "on_each_pair's_order": {"agree": 3, "disagree": 0}, "mean_difference": -0.0567, "mean_absolute_difference_as_percent_of_the_mean_size": 5.4, "mean_absolute_difference_in_changes_between_members_as_percent_of_their_mean_size": 3.9}, "rev-vdW-DF2 against r²SCAN+rVV10": {"on_each_member's_sign": {"agree": 3, "disagree": 0}, "on_each_pair's_order": {"agree": 3, "disagree": 0}, "mean_difference": 0.0933, "mean_absolute_difference_as_percent_of_the_mean_size": 8.9, "mean_absolute_difference_in_changes_between_members_as_percent_of_their_mean_size": 4.7}, "ωB97M-V against r²SCAN+rVV10": {"on_each_member's_sign": {"agree": 3, "disagree": 0}, "on_each_pair's_order": {"agree": 3, "disagree": 0}, "mean_difference": -0.0467, "mean_absolute_difference_as_percent_of_the_mean_size": 4.4, "mean_absolute_difference_in_changes_between_members_as_percent_of_their_mean_size": 3.9}, "RPBE against r²SCAN+rVV10": {"on_each_member's_sign": {"agree": 2, "disagree": 1}, "on_each_pair's_order": {"agree": 3, "disagree": 0}, "mean_difference": 0.943, "mean_absolute_difference_as_percent_of_the_mean_size": 89.8, "mean_absolute_difference_in_changes_between_members_as_percent_of_their_mean_size": 42.5}}}, {"quantity": "the reaction energy, in eV", "methods_and_checks": ["A model of a step in thermal atomic layer etching. Materials and reagents are varied systematically, so this pair needn't be a known or workable etch. A star marks what is bound to the surface. Each gas is the one written molecule, though some would condense or form dimers, as those of Al and Ga do strongly. Plane-wave PAW DFT on slabs in the DFT code, with no zero-point terms. A learned potential proposed the structures, r²SCAN+rVV10 converged them, and any other method is a single point on those. This sort missed our check against the temperatures at which chlorosilanes begin to exchange Cl for F on fluoride powders, which tests only an order. Over 14 cases, the path's highest point over the free reagent in r²SCAN+rVV10 put 16 of 22 like pairs (73%) in the measured order, where the mark was 75% and chance gives 50%. No other reagent or sort of surface was tested. Si(CH₃)₄, which doesn't react, lay above SiCl₄ on 5 of the 5 fluorides that have both values, where the mark was 5 of 6. No single step's measured barrier was found. RPBE has no dispersion term, so can put a state that dispersion binds, as it does a large adsorbed molecule, far too high. The methods' agreement is therefore also counted without it. A search with twice the effort and another seed led DFT to a highest saddle or a product over 0.1 eV lower in 8 of 28 repeated cases (by up to 1.19 eV), and to another sort of outcome in 3. On bare oxides alone, it found a lower one in 4 of 7. "], "members": [{"member": "CH₃", "note": "F* + Si(CH₃)₄ → CH₃* + SiF(CH₃)₃. It's on the prepared surface, which can rebuild to a lower form. The surface after is in the lowest form that was found with the ligand on that atom, and not the path's own. In that form the metal atom has moved by 2.9 Å, and the value includes that. Its own record lists a doubt.", "r²SCAN+rVV10": 0.12, "rev-vdW-DF2": -0.04, "RPBE": -0.2, "HSE06-D3(BJ)": 0.15, "ωB97M-V": -0.01}, {"member": "Cl", "note": "F* + SiCl(CH₃)₃ → Cl* + SiF(CH₃)₃. It's on the prepared surface, which can rebuild to a lower form. Its own record lists a doubt.", "r²SCAN+rVV10": -0.16, "HSE06-D3(BJ)": -0.18, "rev-vdW-DF2": -0.12, "RPBE": -0.05, "ωB97M-V": -0.17}, {"member": "NMe₂", "note": "F* + Si(CH₃)₃(NMe₂) → NMe₂* + SiF(CH₃)₃. NMe₂ is dimethylamide. It's on the prepared surface, which can rebuild to a lower form. The surface after is in the lowest form that was found with the ligand on that atom, and not the path's own. In that form the metal atom has moved by 3.0 Å, and the value includes that. Its own record lists a doubt.", "r²SCAN+rVV10": -0.53, "rev-vdW-DF2": -0.68, "RPBE": -0.61, "HSE06-D3(BJ)": -0.52, "ωB97M-V": -0.67}], "agreement": {"margin": 0.03, "all methods but RPBE": {"on_each_member's_sign": {"agree": 2, "disagree": 1}, "on_each_pair's_order": {"agree": 3, "disagree": 0}}, "all methods": {"on_each_member's_sign": {"agree": 2, "disagree": 1}, "on_each_pair's_order": {"agree": 2, "disagree": 1}}, "rev-vdW-DF2 against r²SCAN+rVV10": {"on_each_member's_sign": {"agree": 2, "disagree": 1}, "on_each_pair's_order": {"agree": 3, "disagree": 0}, "mean_difference": -0.09, "mean_absolute_difference_as_percent_of_the_mean_size": 43.2, "mean_absolute_difference_in_changes_between_members_as_percent_of_their_mean_size": 30.8}, "HSE06-D3(BJ) against r²SCAN+rVV10": {"on_each_member's_sign": {"agree": 3, "disagree": 0}, "on_each_pair's_order": {"agree": 3, "disagree": 0}, "mean_difference": 0.00667, "mean_absolute_difference_as_percent_of_the_mean_size": 7.4, "mean_absolute_difference_in_changes_between_members_as_percent_of_their_mean_size": 7.7}, "ωB97M-V against r²SCAN+rVV10": {"on_each_member's_sign": {"agree": 2, "disagree": 0, "too_close_to_tell": 1}, "on_each_pair's_order": {"agree": 3, "disagree": 0}, "mean_difference": -0.0933, "mean_absolute_difference_as_percent_of_the_mean_size": 34.6, "mean_absolute_difference_in_changes_between_members_as_percent_of_their_mean_size": 20.0}, "RPBE against r²SCAN+rVV10": {"on_each_member's_sign": {"agree": 2, "disagree": 1}, "on_each_pair's_order": {"agree": 2, "disagree": 1}, "mean_difference": -0.0967, "mean_absolute_difference_as_percent_of_the_mean_size": 63.0, "mean_absolute_difference_in_changes_between_members_as_percent_of_their_mean_size": 66.2}}}]}